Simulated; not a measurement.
{"material": "amorphous Ga₀.₈La₀.₂O₀.₉₁N₀.₃₉ on GaN", "family": "amorphous insulators on GaN and silicon carbide", "design": {"channel": "GaN", "host": "Ga", "guest": "La", "share": 0.2, "nitrogen": 0.3}, "what": "one cell of amorphous Ga₀.₈La₀.₂O₀.₉₁N₀.₃₉", "formula": "Ga40La10N20O45", "method": "Quenched from the melt with the learned potential PET-MAD, which also gave the vibrations, and relaxed with its cell in r²SCAN (our DFT code). The gap with vibrations is from one snapshot, so its difference from the gap at rest is noisy. A gap is at Γ. It passes over one filled level for every 20 anions, and up to as many empty ones that are spread over fewer than ten atoms. The optical permittivity is from r²SCAN in VASP.", "check_against_measurements": {"summary": "Barriers for holes were compared with 18 photoemission values from three groups, mostly of simple oxides on GaN. A change of insulator within one group's values was 0.63 eV off, against 1.03 eV for predicting no change, but among the metal oxides alone it was hardly better than predicting no change. Barriers for electrons failed the same check (1.6 eV off, no better than no change), and oxynitrides, the interface's own dipole and the other properties are unchecked.", "properties": {"barrier for holes": {"bar": "missed, with an error in a change of 0.63 eV, where 0.5 was allowed and predicting no change gives 1.03", "least_change_taken_as_resolved": "0.65 eV"}}, "failed": {"barrier for electrons": "an error in a change of 1.63 eV, against a bar of 0.50 and 1.60 for predicting no change"}}, "known_limit": "Against 12 measured cases on GaN and SiC, ten of this method's conduction edges were within about 0.8 eV, as often high as low. MgO's was about 3 eV too low, and that of an oxide of Al and Ti 1.5 eV too high. So a change in the barrier for electrons between insulators was no better than predicting none.", "caveats": ["By our own rule, a cell is partly crystallised if its cations' strongest Bragg peak is over half a perfect crystal's. Glassy ones have 0.15 to 0.4 of it, and some lie between.", "The hybrid's gaps of these glasses can miss those of real films by about 2 eV either way. Silica's is 9.9 eV against a measured 8.9 (Afanas'ev and Stesmans, 2000), and MgO's barriers on GaN are 2.3 eV for holes and 0.1 for electrons, against a measured 1.2 and 2.8 (Supardan and colleagues, 2019)."], "quench_ps": 14.1, "partly_crystallised": false, "density_g_cm3": 5.135, "optical_permittivity_zz": 3.999, "gap_ev": {"r2scan": 2.103, "hse06": 2.979, "dielectric_dependent_pbe0": 3.704, "dielectric_dependent_pbe0_with_vibrations": 3.557}, "cations": {"Ga": {"anions_around": 4.025, "median_bond_angstrom": 1.897}, "La": {"anions_around": 6.4, "median_bond_angstrom": 2.519}}, "largest_force_left_ev_angstrom": 0.032, "structure_from_learned_potential": {"lattice_angstrom": [[11.889, 0.0, 0.0], [0.0, 11.889, 0.0], [0.0, 0.0, 11.889]], "sites_fractional": [["Ga", 0.6526, 0.8327, 0.2441], ["O", 0.6178, 0.17, 0.3698], ["O", 0.5481, 0.7733, 0.4484], ["O", 0.6649, 0.0781, 0.1289], ["N", 0.0932, 0.2328, 0.2562], ["O", 0.0622, 0.7762, 0.603], ["Ga", 0.1741, 0.5264, 0.9295], ["Ga", 0.6167, 0.449, 0.6546], ["N", 0.4564, 0.2183, 0.7944], ["Ga", 0.3174, 0.0647, 0.4818], ["N", 0.2701, 0.9156, 0.5143], ["O", 0.84, 0.8504, 0.5103], ["Ga", 0.8717, 0.9254, 0.3762], ["Ga", 0.0304, 0.7634, 0.9011], ["La", 0.8582, 0.9644, 0.6804], ["O", 0.8238, 0.139, 0.6229], ["O", 0.8823, 0.2722, 0.8418], ["Ga", 0.733, 0.6375, 0.6783], ["La", 0.4483, 0.6856, 0.8112], ["O", 0.4716, 0.9896, 0.9422], ["Ga", 0.5259, 0.279, 0.9163], ["Ga", 0.5997, 0.8383, 0.579], ["N", 0.1924, 0.0065, 0.9649], ["O", 0.1448, 0.9697, 0.2205], ["Ga", 0.6468, 0.5139, 0.9284], ["Ga", 0.4317, 0.435, 0.4491], ["O", 0.5119, 0.861, 0.1884], ["N", 0.3005, 0.7132, 0.6738], ["O", 0.8862, 0.3465, 0.3929], ["N", 0.6353, 0.5522, 0.7768], ["O", 0.6567, 0.5701, 0.5461], ["N", 0.9695, 0.7315, 0.0373], ["La", 0.9902, 0.4676, 0.5077], ["O", 0.0055, 0.8943, 0.8262], ["Ga", 0.1253, 0.1749, 0.6213], ["Ga", 0.5809, 0.6198, 0.4109], ["O", 0.9098, 0.318, 0.1361], ["N", 0.2538, 0.2651, 0.6683], ["O", 0.0899, 0.2316, 0.0038], ["Ga", 0.1035, 0.0827, 0.3336], ["Ga", 0.0726, 0.8415, 0.2995], ["O", 0.4853, 0.8561, 0.69], ["Ga", 0.1278, 0.9913, 0.8026], ["N", 0.1869, 0.1557, 0.4567], ["N", 0.5446, 0.6403, 0.0228], ["N", 0.1123, 0.6477, 0.849], ["Ga", 0.6759, 0.6523, 0.1147], ["Ga", 0.8459, 0.6712, 0.302], ["O", 0.0189, 0.3033, 0.6369], ["O", 0.0966, 0.1531, 0.7948], ["Ga", 0.9221, 0.7271, 0.5514], ["Ga", 0.0713, 0.3311, 0.1187], ["Ga", 0.0937, 0.0014, 0.0777], ["Ga", 0.5453, 0.0692, 0.4644], ["O", 0.3545, 0.3309, 0.3568], ["Ga", 0.9909, 0.5908, 0.0919], ["N", 0.5022, 0.372, 0.578], ["O", 0.3512, 0.7002, 0.1888], ["Ga", 0.4494, 0.757, 0.0871], ["Ga", 0.1138, 0.9142, 0.5368], ["Ga", 0.4119, 0.2633, 0.6499], ["O", 0.4287, 0.0183, 0.3753], ["Ga", 0.5393, 0.0837, 0.0405], ["O", 0.7614, 0.3766, 0.6285], ["O", 0.3318, 0.5359, 0.9118], ["O", 0.1379, 0.3935, 0.8416], ["O", 0.3688, 0.7877, 0.9571], ["N", 0.1654, 0.5331, 0.6128], ["O", 0.5601, 0.4662, 0.3583], ["N", 0.9167, 0.8122, 0.2645], ["N", 0.6828, 0.6729, 0.2811], ["O", 0.6323, 0.1654, 0.9333], ["N", 0.2857, 0.9709, 0.7707], ["O", 0.9399, 0.9832, 0.0698], ["O", 0.8617, 0.1142, 0.2951], ["La", 0.5652, 0.0447, 0.7656], ["Ga", 0.8626, 0.2699, 0.6837], ["N", 0.5545, 0.4066, 0.9945], ["La", 0.3697, 0.8224, 0.3466], ["Ga", 0.325, 0.9297, 0.9209], ["Ga", 0.8852, 0.8399, 0.1103], ["O", 0.3705, 0.4551, 0.1514], ["O", 0.4369, 0.2021, 0.0502], ["La", 0.814, 0.1172, 0.9722], ["La", 0.4991, 0.3231, 0.2026], ["O", 0.7028, 0.7877, 0.6819], ["O", 0.1763, 0.7382, 0.3323], ["O", 0.6315, 0.9905, 0.5642], ["O", 0.6989, 0.3484, 0.2261], ["O", 0.0704, 0.0228, 0.6417], ["O", 0.8968, 0.549, 0.2112], ["O", 0.7606, 0.535, 0.0395], ["O", 0.1382, 0.4343, 0.386], ["Ga", 0.9331, 0.2512, 0.284], ["Ga", 0.4355, 0.5114, 0.0259], ["O", 0.7527, 0.0093, 0.8337], ["N", 0.1068, 0.4868, 0.0764], ["La", 0.277, 0.1883, 0.8859], ["N", 0.3845, 0.5883, 0.4315], ["Ga", 0.0331, 0.2768, 0.866], ["O", 0.8839, 0.6225, 0.6576], ["Ga", 0.3293, 0.8718, 0.6554], ["Ga", 0.2978, 0.6081, 0.5566], ["Ga", 0.1785, 0.398, 0.6878], ["Ga", 0.2005, 0.2941, 0.3725], ["N", 0.028, 0.9592, 0.4082], ["O", 0.4379, 0.1256, 0.5691], ["O", 0.7178, 0.9454, 0.3283], ["O", 0.9203, 0.6322, 0.4292], ["Ga", 0.7117, 0.0925, 0.2725], ["La", 0.2428, 0.5581, 0.2618], ["O", 0.7313, 0.8052, 0.1023], ["Ga", 0.8025, 0.431, 0.1548], ["Ga", 0.1461, 0.6701, 0.7008], ["La", 0.6987, 0.342, 0.4353]]}, "structure_after_r2scan": {"lattice_angstrom": [[11.957, -0.061, -0.355], [-0.061, 11.611, 0.31], [-0.355, 0.31, 12.082]], "sites_fractional": [["Ga", 0.6599, 0.8444, 0.2196], ["O", 0.6243, 0.1794, 0.3949], ["O", 0.5549, 0.7761, 0.4512], ["O", 0.5983, 0.1226, 0.1792], ["N", 0.093, 0.2406, 0.2591], ["O", 0.0698, 0.7651, 0.5889], ["Ga", 0.1728, 0.5161, 0.9306], ["Ga", 0.6193, 0.4586, 0.6594], ["N", 0.4681, 0.2123, 0.7999], ["Ga", 0.3194, 0.0643, 0.4885], ["N", 0.2699, 0.9112, 0.515], ["O", 0.8541, 0.8688, 0.5007], ["Ga", 0.8824, 0.9367, 0.3593], ["Ga", 0.0168, 0.7526, 0.8859], ["La", 0.8423, 0.9847, 0.6601], ["O", 0.8211, 0.1718, 0.5906], ["O", 0.8902, 0.2718, 0.8346], ["Ga", 0.7421, 0.6453, 0.6934], ["La", 0.4442, 0.6696, 0.8168], ["O", 0.4355, 0.9915, 0.942], ["Ga", 0.5261, 0.2557, 0.9365], ["Ga", 0.5961, 0.8366, 0.5866], ["N", 0.1736, 0.9847, 0.9529], ["O", 0.1399, 0.9914, 0.2035], ["Ga", 0.6535, 0.5042, 0.9319], ["Ga", 0.438, 0.4503, 0.4519], ["O", 0.5255, 0.8919, 0.1434], ["N", 0.3009, 0.6993, 0.6772], ["O", 0.8957, 0.3462, 0.3919], ["N", 0.6407, 0.5558, 0.7841], ["O", 0.6636, 0.5878, 0.5589], ["N", 0.9636, 0.7273, 0.024], ["La", 0.0121, 0.477, 0.4831], ["O", 0.9872, 0.8831, 0.7996], ["Ga", 0.129, 0.1718, 0.6126], ["Ga", 0.6118, 0.633, 0.4105], ["O", 0.9009, 0.315, 0.1403], ["N", 0.2554, 0.2564, 0.6745], ["O", 0.0655, 0.2018, 0.0183], ["Ga", 0.1151, 0.0868, 0.3267], ["Ga", 0.0793, 0.8518, 0.2809], ["O", 0.4845, 0.8479, 0.692], ["Ga", 0.1138, 0.9794, 0.7928], ["N", 0.1926, 0.1596, 0.4561], ["N", 0.5447, 0.6355, 0.0235], ["N", 0.1117, 0.6431, 0.8476], ["Ga", 0.6783, 0.6523, 0.1115], ["Ga", 0.8534, 0.6795, 0.2966], ["O", 0.025, 0.3107, 0.6308], ["O", 0.0898, 0.1435, 0.7892], ["Ga", 0.918, 0.7336, 0.5556], ["Ga", 0.0616, 0.3227, 0.118], ["Ga", 0.0851, 0.0297, 0.0593], ["Ga", 0.5423, 0.0795, 0.4802], ["O", 0.3629, 0.3388, 0.3596], ["Ga", 0.9872, 0.5847, 0.0886], ["N", 0.4971, 0.385, 0.59], ["O", 0.3955, 0.7064, 0.2105], ["Ga", 0.4556, 0.7551, 0.0831], ["Ga", 0.1134, 0.9126, 0.5311], ["Ga", 0.4131, 0.2667, 0.6581], ["O", 0.4281, 0.0264, 0.386], ["Ga", 0.5149, 0.0503, 0.0661], ["O", 0.7634, 0.3921, 0.6411], ["O", 0.3307, 0.5196, 0.9139], ["O", 0.1426, 0.3753, 0.8518], ["O", 0.3574, 0.7645, 0.9607], ["N", 0.1629, 0.5238, 0.6192], ["O", 0.5681, 0.483, 0.3753], ["N", 0.9215, 0.8207, 0.2505], ["N", 0.6899, 0.6841, 0.2726], ["O", 0.6205, 0.1222, 0.9652], ["N", 0.27, 0.9528, 0.7671], ["O", 0.9306, 0.9904, 0.0518], ["O", 0.8562, 0.1113, 0.3041], ["La", 0.5568, 0.0315, 0.7809], ["Ga", 0.8721, 0.2826, 0.6793], ["N", 0.5645, 0.3926, 0.9989], ["La", 0.3716, 0.8191, 0.3601], ["Ga", 0.3009, 0.9048, 0.919], ["Ga", 0.8889, 0.8395, 0.0938], ["O", 0.3791, 0.4481, 0.1494], ["O", 0.4234, 0.193, 0.0464], ["La", 0.8091, 0.1294, 0.9626], ["La", 0.5038, 0.3035, 0.2143], ["O", 0.7129, 0.8, 0.6854], ["O", 0.1839, 0.743, 0.2975], ["O", 0.633, 0.9926, 0.5759], ["O", 0.6982, 0.3569, 0.2449], ["O", 0.0641, 0.0229, 0.6258], ["O", 0.9058, 0.5519, 0.2179], ["O", 0.7639, 0.536, 0.0472], ["O", 0.1507, 0.4447, 0.3736], ["Ga", 0.9355, 0.2486, 0.2901], ["Ga", 0.4448, 0.4964, 0.0255], ["O", 0.7515, 0.0414, 0.8133], ["N", 0.0997, 0.4776, 0.0704], ["La", 0.2895, 0.1631, 0.8781], ["N", 0.3633, 0.5947, 0.4339], ["Ga", 0.0393, 0.2568, 0.8706], ["O", 0.8909, 0.6408, 0.6765], ["Ga", 0.3246, 0.8621, 0.6588], ["Ga", 0.2907, 0.5982, 0.5604], ["Ga", 0.1689, 0.384, 0.6968], ["Ga", 0.2109, 0.3007, 0.3711], ["N", 0.0421, 0.9574, 0.3923], ["O", 0.4384, 0.1263, 0.5807], ["O", 0.7206, 0.9444, 0.3161], ["O", 0.8979, 0.6354, 0.4387], ["Ga", 0.7012, 0.1017, 0.291], ["La", 0.2623, 0.5604, 0.2502], ["O", 0.7326, 0.8099, 0.0861], ["Ga", 0.8029, 0.4317, 0.17], ["Ga", 0.1459, 0.6614, 0.7015], ["La", 0.7162, 0.3441, 0.4542]]}, "run_times": ["r²SCAN and HSE06 on the channel's crystal in our DFT code (4 atoms): 11 s on 16 vCPUs (Intel Xeon).", "melt, quench and vibrations of the glass with PET-MAD, 6 runs (115 atoms): 2,557 to 3,181 s each on 4 vCPUs (AMD EPYC).", "r²SCAN relaxation of the glass in our DFT code, 6 runs (115 atoms): 214 to 681 s each on 16 vCPUs (Intel Xeon).", "levels of the glass in our DFT code, once with HSE06 and twice with dielectric-dependent PBE0, 6 runs (115 atoms): 589 to 1,550 s each on 16 vCPUs (Intel Xeon).", "melt and quench of the insulator on the channel with PET-MAD, 10 runs (303 atoms): 1,294 to 3,641 s each on 16 vCPUs (AMD EPYC).", "r²SCAN relaxation of the stack in our DFT code, 10 runs (393 atoms): 434 to 1,323 s each on 16 vCPUs (Intel Xeon)."]}